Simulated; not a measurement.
{"material": "amorphous Ba₂In₂O₅ on 4H-SiC", "family": "amorphous insulators on GaN and silicon carbide", "design": {"channel": "4H-SiC", "host": "In", "guest": "Ba", "share": 0.5, "nitrogen": 0}, "what": "one cell of amorphous Ba₂In₂O₅", "formula": "Ba22In22O55", "method": "Quenched from the melt with the learned potential PET-MAD, which also gave the vibrations, and relaxed with its cell in r²SCAN (our DFT code). The gap with vibrations is from one snapshot, so its difference from the gap at rest is noisy. A gap is at Γ. It passes over one filled level for every 20 anions, and up to as many empty ones that are spread over fewer than ten atoms. The optical permittivity is from r²SCAN in VASP.", "check_against_measurements": {"summary": "Barriers for holes were compared with 18 photoemission values from three groups, mostly of simple oxides on GaN. A change of insulator within one group's values was 0.63 eV off, against 1.03 eV for predicting no change, but among the metal oxides alone it was hardly better than predicting no change. Barriers for electrons failed the same check (1.6 eV off, no better than no change), and oxynitrides, the interface's own dipole and the other properties are unchecked.", "properties": {"barrier for holes": {"bar": "missed, with an error in a change of 0.63 eV, where 0.5 was allowed and predicting no change gives 1.03", "least_change_taken_as_resolved": "0.65 eV"}}, "failed": {"barrier for electrons": "an error in a change of 1.63 eV, against a bar of 0.50 and 1.60 for predicting no change"}}, "caveats": ["The hybrid's gaps of these glasses can miss those of real films by about 2 eV either way. Silica's is 9.9 eV against a measured 8.9 (Afanas'ev and Stesmans, 2000), and MgO's barriers on GaN are 2.3 eV for holes and 0.1 for electrons, against a measured 1.2 and 2.8 (Supardan and colleagues, 2019)."], "caution": "Some of these results are doubtful; see the notes after them.", "quench_ps": 14.1, "partly_crystallised": false, "density_g_cm3": 5.544, "optical_permittivity_zz": 3.654, "gap_ev": {"r2scan": 2.125, "hse06": 3.088, "dielectric_dependent_pbe0": 4.017, "dielectric_dependent_pbe0_with_vibrations": 3.894}, "cations": {"Ba": {"anions_around": 5.591, "median_bond_angstrom": 2.712}, "In": {"anions_around": 4.455, "median_bond_angstrom": 2.092}}, "largest_force_left_ev_angstrom": 0.043, "structure_from_learned_potential": {"lattice_angstrom": [[12.366, 0.0, 0.0], [0.0, 12.366, 0.0], [0.0, 0.0, 12.366]], "sites_fractional": [["In", 0.9543, 0.9166, 0.5249], ["In", 0.2067, 0.5103, 0.0997], ["O", 0.5791, 0.4194, 0.0936], ["Ba", 0.6346, 0.3373, 0.2889], ["Ba", 0.0631, 0.2192, 0.0319], ["O", 0.92, 0.3276, 0.6375], ["In", 0.8817, 0.189, 0.2261], ["Ba", 0.4307, 0.8379, 0.3149], ["O", 0.1013, 0.54, 0.7664], ["O", 0.4093, 0.7033, 0.7011], ["In", 0.3538, 0.0213, 0.1081], ["O", 0.821, 0.633, 0.1874], ["In", 0.2949, 0.7605, 0.0686], ["Ba", 0.0716, 0.6341, 0.4344], ["O", 0.4168, 0.6668, 0.4295], ["O", 0.6141, 0.5245, 0.3471], ["O", 0.5529, 0.8819, 0.8008], ["In", 0.7952, 0.7042, 0.4998], ["O", 0.352, 0.9018, 0.9721], ["O", 0.7132, 0.1501, 0.2121], ["Ba", 0.4018, 0.2876, 0.0407], ["Ba", 0.7108, 0.1523, 0.5091], ["In", 0.3265, 0.6642, 0.5644], ["O", 0.0467, 0.0073, 0.8707], ["O", 0.3224, 0.4981, 0.5962], ["O", 0.6694, 0.6854, 0.6015], ["O", 0.0544, 0.2716, 0.8295], ["O", 0.7349, 0.2096, 0.7788], ["Ba", 0.5944, 0.8405, 0.0109], ["O", 0.587, 0.0019, 0.3945], ["In", 0.3994, 0.8167, 0.8244], ["O", 0.9083, 0.7163, 0.9167], ["Ba", 0.056, 0.7341, 0.7611], ["O", 0.8706, 0.3159, 0.1092], ["Ba", 0.955, 0.4508, 0.2445], ["Ba", 0.7974, 0.5069, 0.0122], ["In", 0.8756, 0.4128, 0.4921], ["In", 0.6667, 0.6464, 0.2557], ["O", 0.7185, 0.3767, 0.5455], ["Ba", 0.5603, 0.518, 0.55], ["O", 0.0458, 0.5353, 0.0654], ["O", 0.7219, 0.7702, 0.3625], ["In", 0.5115, 0.5693, 0.0312], ["Ba", 0.3074, 0.5257, 0.8135], ["Ba", 0.8881, 0.9293, 0.9959], ["Ba", 0.4114, 0.5257, 0.2847], ["O", 0.5229, 0.6807, 0.1713], ["O", 0.2374, 0.2417, 0.4454], ["O", 0.7278, 0.0142, 0.9074], ["O", 0.178, 0.7415, 0.5747], ["O", 0.8758, 0.5746, 0.4383], ["O", 0.2605, 0.9085, 0.7621], ["O", 0.2463, 0.6469, 0.1875], ["O", 0.4549, 0.3518, 0.4059], ["O", 0.0604, 0.1826, 0.2794], ["O", 0.6446, 0.6323, 0.9556], ["In", 0.8556, 0.7934, 0.2499], ["Ba", 0.4207, 0.1126, 0.4612], ["O", 0.3579, 0.4883, 0.0353], ["O", 0.9455, 0.0706, 0.1266], ["In", 0.1907, 0.9457, 0.92], ["O", 0.1562, 0.775, 0.9634], ["O", 0.8369, 0.4719, 0.8049], ["O", 0.5761, 0.0655, 0.6342], ["In", 0.2181, 0.2418, 0.2798], ["In", 0.3352, 0.3528, 0.5223], ["In", 0.6504, 0.9993, 0.2426], ["O", 0.8468, 0.2879, 0.3642], ["In", 0.2295, 0.9034, 0.595], ["In", 0.0209, 0.6969, 0.0371], ["O", 0.9635, 0.8328, 0.379], ["O", 0.3415, 0.3275, 0.8504], ["O", 0.3626, 0.9167, 0.502], ["O", 0.9057, 0.7786, 0.6092], ["O", 0.2431, 0.097, 0.9985], ["O", 0.2747, 0.889, 0.1833], ["O", 0.038, 0.4253, 0.4331], ["Ba", 0.9164, 0.1204, 0.7522], ["Ba", 0.0367, 0.2101, 0.486], ["O", 0.7442, 0.8864, 0.1611], ["O", 0.3815, 0.2363, 0.6358], ["In", 0.4821, 0.2828, 0.7647], ["O", 0.1983, 0.3549, 0.1598], ["Ba", 0.0891, 0.9637, 0.2533], ["O", 0.5795, 0.413, 0.7415], ["Ba", 0.555, 0.8627, 0.5814], ["Ba", 0.7434, 0.6816, 0.7893], ["In", 0.7423, 0.3627, 0.7143], ["Ba", 0.2341, 0.1734, 0.7833], ["O", 0.4032, 0.6927, 0.9515], ["O", 0.343, 0.1449, 0.2273], ["O", 0.8765, 0.0578, 0.5534], ["O", 0.511, 0.975, 0.1475], ["Ba", 0.704, 0.2037, 0.9962], ["O", 0.1027, 0.9967, 0.5463], ["O", 0.9922, 0.8123, 0.1511], ["In", 0.6097, 0.0513, 0.7948], ["In", 0.9964, 0.415, 0.7653], ["O", 0.5181, 0.168, 0.8836]]}, "structure_after_r2scan": {"lattice_angstrom": [[12.559, 0.027, -0.141], [0.027, 12.121, -0.111], [-0.141, -0.111, 12.65]], "sites_fractional": [["In", 0.9642, 0.9049, 0.5094], ["In", 0.2201, 0.5307, 0.1237], ["O", 0.5824, 0.4385, 0.1093], ["Ba", 0.6336, 0.3302, 0.2981], ["Ba", 0.0665, 0.2507, 0.0395], ["O", 0.9153, 0.3315, 0.645], ["In", 0.8738, 0.1994, 0.2101], ["Ba", 0.4244, 0.8444, 0.3112], ["O", 0.0791, 0.5376, 0.7561], ["O", 0.3984, 0.6942, 0.7101], ["In", 0.3421, 0.0414, 0.0938], ["O", 0.8207, 0.6388, 0.1997], ["In", 0.2967, 0.7776, 0.0659], ["Ba", 0.0721, 0.5501, 0.5507], ["O", 0.4366, 0.6707, 0.4506], ["O", 0.6262, 0.5256, 0.3565], ["O", 0.5413, 0.8848, 0.7999], ["In", 0.7987, 0.6803, 0.499], ["O", 0.3428, 0.9128, 0.9666], ["O", 0.7054, 0.1682, 0.1749], ["Ba", 0.4414, 0.2999, 0.0341], ["Ba", 0.715, 0.1191, 0.5061], ["In", 0.3265, 0.6642, 0.5636], ["O", 0.0259, 0.9515, 0.8515], ["O", 0.2809, 0.4985, 0.5796], ["O", 0.6844, 0.6695, 0.609], ["O", 0.068, 0.2657, 0.8334], ["O", 0.746, 0.1726, 0.7543], ["Ba", 0.5893, 0.8518, 0.0059], ["O", 0.576, 0.0221, 0.369], ["In", 0.3936, 0.8207, 0.8259], ["O", 0.9021, 0.699, 0.9084], ["Ba", 0.0357, 0.7542, 0.758], ["O", 0.8826, 0.3481, 0.1317], ["Ba", 0.9813, 0.4773, 0.2665], ["Ba", 0.7857, 0.5087, 0.0395], ["In", 0.8665, 0.3756, 0.485], ["In", 0.6701, 0.6509, 0.2655], ["O", 0.7137, 0.3441, 0.5397], ["Ba", 0.5671, 0.5035, 0.5465], ["O", 0.0656, 0.5359, 0.0683], ["O", 0.7396, 0.7706, 0.3721], ["In", 0.5058, 0.5841, 0.0452], ["Ba", 0.2873, 0.542, 0.8286], ["Ba", 0.8713, 0.9226, 0.9881], ["Ba", 0.4164, 0.533, 0.2964], ["O", 0.5286, 0.6916, 0.1846], ["O", 0.2454, 0.2255, 0.437], ["O", 0.7091, 0.0097, 0.9138], ["O", 0.18, 0.7375, 0.5833], ["O", 0.879, 0.5434, 0.4493], ["O", 0.2622, 0.9188, 0.7619], ["O", 0.2778, 0.6741, 0.1922], ["O", 0.4538, 0.359, 0.4139], ["O", 0.0731, 0.1899, 0.2505], ["O", 0.6344, 0.6383, 0.9632], ["In", 0.8546, 0.8078, 0.2497], ["Ba", 0.4301, 0.1061, 0.4854], ["O", 0.3561, 0.4915, 0.0452], ["O", 0.9288, 0.1031, 0.0842], ["In", 0.179, 0.9428, 0.9083], ["O", 0.1573, 0.7701, 0.9634], ["O", 0.8307, 0.4193, 0.8399], ["O", 0.5707, 0.0456, 0.6272], ["In", 0.2228, 0.2614, 0.2784], ["In", 0.3282, 0.3519, 0.5148], ["In", 0.6383, 0.0217, 0.2214], ["O", 0.8374, 0.2448, 0.3654], ["In", 0.2308, 0.9012, 0.5984], ["In", 0.0192, 0.6925, 0.0239], ["O", 0.9604, 0.9006, 0.3479], ["O", 0.3559, 0.3499, 0.8499], ["O", 0.3607, 0.91, 0.507], ["O", 0.9272, 0.7581, 0.5792], ["O", 0.2132, 0.0952, 0.9854], ["O", 0.2756, 0.9129, 0.1783], ["O", 0.0277, 0.3778, 0.442], ["Ba", 0.9412, 0.1061, 0.7381], ["Ba", 0.0395, 0.1737, 0.4563], ["O", 0.7386, 0.8979, 0.1634], ["O", 0.3861, 0.2532, 0.6377], ["In", 0.4875, 0.3054, 0.7617], ["O", 0.206, 0.4279, 0.2505], ["Ba", 0.0835, 0.9749, 0.2072], ["O", 0.6063, 0.4175, 0.7403], ["Ba", 0.5484, 0.8344, 0.5953], ["Ba", 0.7308, 0.6204, 0.7983], ["In", 0.7515, 0.3336, 0.7067], ["Ba", 0.2506, 0.1834, 0.7897], ["O", 0.401, 0.6995, 0.9553], ["O", 0.3289, 0.197, 0.1714], ["O", 0.8828, 0.0413, 0.5568], ["O", 0.4983, 0.9952, 0.1324], ["Ba", 0.7327, 0.2072, 0.9723], ["O", 0.0981, 0.9926, 0.5721], ["O", 0.978, 0.8088, 0.1355], ["In", 0.6114, 0.0515, 0.7854], ["In", 0.9869, 0.4043, 0.7841], ["O", 0.5321, 0.1842, 0.8674]]}, "notes_on_the_results": {"known_limit": "Against 12 measured cases on GaN and SiC, ten of this method's conduction edges were within about 0.8 eV, as often high as low. MgO's was about 3 eV too low, and that of an oxide of Al and Ti 1.5 eV too high. So a change in the barrier for electrons between insulators was no better than predicting none. "}, "run_times": ["r²SCAN and HSE06 on the channel's crystal in our DFT code (8 atoms): 8 s on 16 vCPUs (Intel Xeon).", "melt, quench and vibrations of the glass with PET-MAD, 6 runs (99 atoms): 1,519 to 2,910 s each on 4 vCPUs (AMD EPYC).", "r²SCAN relaxation of the glass in our DFT code, 6 runs (99 atoms): 321 to 1,071 s each on 16 vCPUs (AMD EPYC, Intel Xeon).", "levels of the glass in our DFT code, once with HSE06 and twice with dielectric-dependent PBE0, 6 runs (99 atoms): 305 to 490 s each on 16 vCPUs (AMD EPYC).", "melt and quench of the insulator on the channel with PET-MAD, 10 runs (279 atoms): 739 to 1,458 s each on 16 vCPUs (AMD EPYC, Intel Xeon).", "r²SCAN relaxation of the stack in our DFT code, 10 runs (375 atoms): 306 to 617 s each on 16 vCPUs (AMD EPYC, Intel Xeon)."]}